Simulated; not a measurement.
{"formula": "GaAl7N8", "space_group": "Cm", "property": "point defect", "of": {"defect": "N vacancy", "site": ["N", "4b", 0.1471, 0.2547, 0.1709]}, "method": {"name": "HSE06 supercell at one k-point, with the atoms relaxed from where r²SCAN left them after a search in PBEsol, and corrected for its size, with r²SCAN's changes of energy in a larger supercell of 128 atoms", "program": "VASP 6.6.1, with our DFT code for the band gap and the permittivities, and pydefect 0.10.1 for the correction", "known_error": "Seven anion vacancies' levels were 0.5 eV from measured ones on average; those tests had no larger supercell and no relaxation in the hybrid."}, "notes": ["An element's sites are numbered in the order in which the structure lists them.", "The remaining notes are on the crystal's structure and ground state.", "The gap in r²SCAN is typically 20 to 30% too narrow, by our tests."], "caution": "Some of these results are doubtful; see the notes after them.", "values": {"host_band_gap_eV": 5.23, "stable_charges": [3, 1, 0, -1, -2], "further_charges_may_be_stable": true, "transition_levels": [{"charges": "+3/+1", "above_valence_band_eV": 0.75, "below_conduction_band_eV": 4.48}, {"charges": "+1/0", "above_valence_band_eV": 4.01, "below_conduction_band_eV": 1.22}, {"charges": "0/-1", "above_valence_band_eV": 4.45, "below_conduction_band_eV": 0.77}, {"charges": "-1/-2", "above_valence_band_eV": 5.17, "below_conduction_band_eV": 0.06}], "capture_of_a_carrier": {"charge_before": 0, "captures": "hole", "zero_phonon_line_eV": 4.01, "relaxation_energy_eV": 0.94, "mean_phonon_energy_meV": 63, "huang_rhys_factor": 14.8, "classical_barrier_to_nonradiative_capture_eV": 2.51, "emission_peak_if_radiative_eV": 3.07, "emission_width_at_300_K_eV": 0.63}}, "structure": {"cell": {"a": 10.018, "b": 6.231, "c": 7.364, "beta": 132.88}, "sites": [["Ga", "2a", 0, 0, 0], ["Al", "2a", 0.0854, 0, 0.6667], ["Al", "2a", 0.5012, 0, 0.0005], ["Al", "2a", 0.5827, 0, 0.666], ["Al", "4b", 0.2511, 0.2502, 0.5007], ["Al", "4b", 0.3348, 0.2494, 0.1681], ["N", "2a", 0.3109, 0, 0.0007], ["N", "2a", 0.3929, 0, 0.6667], ["N", "2a", 0.8053, 0, 1], ["N", "2a", 0.8928, 0, 0.6602], ["N", "4b", 0.0613, 0.2506, 0.5007], ["N", "4b", 0.1471, 0.2547, 0.1709]], "relaxed_in": "r²SCAN", "starting_structure": "an ordered model of a disordered alloy, made by putting other elements into a structure from the Materials Project or the Crystallography Open Database and relaxing it with the learned potential PET-OMat"}, "ground_state": {"method": "r²SCAN", "program": "our DFT code", "energy_above_hull_meV_per_atom": 3, "magnetic_order": "none"}, "notes_on_the_results": {"notes": ["Charges from +3 to −3 were calculated, in a supercell of 64 atoms whose images lie 9.6 Å apart. There, at one mean-value k-point, away from Γ, VASP relaxed 57 defect structures with PBEsol, and then, with r²SCAN, the best at each charge that the defect held. A relaxation stops, often at its first step in the second functional, once it is predicted to gain under 4 meV more in the first or 8 meV in the second, and that gain is counted. One that runs out of steps may have up to 50 meV left. The size correction (after Kumagai and Oba) uses a static permittivity of 7.9 to 9.2 by axis. Each of three sites of N had its own search through the charges. The numbers here are for the site N6, on which the defect costs least in r²SCAN, to within 0.1 eV, in mid-gap. Of the six sites that N has, only three were calculated.", "VASP then relaxed the perfect cell and seven of the defect's structures in HSE06, on the same lattice. The perfect cell's atoms moved by up to 0.01 Å, which gained 0.01 eV, and the defect's structures were given the same moves beforehand. The valence-band top is the perfect cell's highest level, moved by r²SCAN's step from its k-point to the true top, and the gap of 5.2 eV is HSE06's by our DFT code.", "With r²SCAN, VASP also relaxed the states that are stable or nearly so in a larger supercell, of 128 atoms whose images lie 11.8 Å apart, and corrected them likewise. That changed their energies by +0.10 eV at +3, +0.12 eV at +2, +0.08 eV at +1, +0.08 eV at 0, +0.12 eV at −1 and +0.06 eV at −2. HSE06 wasn't run in that cell, and its energies at those charges are given the same changes.", "As the Fermi level rises through the gap, the defect's charge goes from +3 to +1, then 0, then −1, then −2. (+3/+1) lies 0.75 eV above the valence-band top and 4.48 eV below the conduction-band bottom. It takes more than one electron at once, but there the charge +2 lies 0.01 eV higher, so near that a negative U isn't shown. (+1/0) lies 4.01 eV above the valence-band top and 1.22 eV below the conduction-band bottom. (0/−1) lies 4.45 eV above the valence-band top and 0.77 eV below the conduction-band bottom. (−1/−2) lies 5.17 eV above the valence-band top and 0.06 eV below the conduction-band bottom.", "Counting from the valence-band top, the study from r²SCAN's energies, in the same gap, has (+3/+2) at 0.76 eV; (+2/+1) at 0.85 eV; (+1/0) at 4.00 eV; (0/−1) at 4.59 eV; (−1/−2) at 5.15 eV.", "At a charge of +3, its 3 nearest Al (at first 1.89 Å away) move by 0.4 to 0.6 Å outwards, and its nearest Ga (at first 1.93 Å away) moves about 0.35 Å outwards. At a charge of +1, its 3 nearest Al (at first 1.89 Å away) move about 0.1 Å outwards, and its nearest Ga (at first 1.93 Å away) moves about 0.1 Å inwards. At a charge of 0, with one unpaired electron, its 3 nearest Al (at first 1.89 Å away) move by under 0.05 Å on average, and its nearest Ga (at first 1.93 Å away) moves about 0.1 Å inwards. At a charge of −1, its 3 nearest Al (at first 1.89 Å away) move about 0.1 Å inwards, and its nearest Ga (at first 1.93 Å away) moves about 0.1 Å inwards. At a charge of −2, with one unpaired electron and 68% of the atoms' spin on three Al, three N and one Ga, its 3 nearest Al (at first 1.89 Å away) move by up to 0.3 Å inwards, and its nearest Ga (at first 1.93 Å away) moves about 0.15 Å inwards.", "The defect's own relaxation in HSE06 gained 0.01 eV at +3, 0.01 eV at +2, 0.01 eV at +1, 0.01 eV at 0, 0.01 eV at −1, 0.01 eV at −2 and 0.02 eV at −3.", "At a charge of 0 the defect can capture a hole from the valence-band top, which frees 4.01 eV. The atoms then move, by 2.0 amu^½ Å in mass-weighted distance, and give 0.94 eV to phonons, so the emission peaks at 3.07 eV. Of that relaxation, 0.25 eV is the correction for the cell's size, mostly for the ions' polarisation beyond it. The motion and its forces are only those within the cell. By the forces that set off that motion, the phonons' mean energy is 63 meV, and so the Huang–Rhys factor is 15. That makes the band 0.57 eV wide at half its height in the cold, and 0.63 eV at 300 K. The two states' parabolas cross 2.5 eV up, which is the classical barrier to capture without light. Any error in HSE06's gap passes into these energies. Stiff modes rule the phonons' mean energy, so the Huang–Rhys factor is a lower bound. In our one test, HSE06 put the emission of C in GaN 0.6 eV too low.", "That near the conduction-band bottom, and at so high a charge, (−1/−2) may not lie in the gap at all, given the error of the correction for the cell's size.", "The levels on the other sites are only for information, and are from r²SCAN's energies in the first supercell, counted from HSE06's valence-band top. On N3 it costs 0.07 eV more in mid-gap, and has (+3/+2) at 0.61 eV; (+2/+1) at 0.81 eV; (+1/0) at 3.99 eV; (0/−1) at 4.56 eV; (−1/−2) at 5.04 eV. On N5 it costs 0.62 eV more in mid-gap, and has (+3/+2) at 0.76 eV; (+2/+1) at 0.99 eV; (+1/0) at 4.13 eV; (0/−1) at 4.80 eV.", "HSE06 often makes so wide a gap too narrow, by a few tenths of an eV or, in the widest, by over 2 eV, so levels may lie further from one edge or both than is given, and one just inside the true gap may be missed."]}, "run_times": {"this_property": ["Our DFT code, r²SCAN single point (16 atoms, 63 k-points): 11 s on 4 vCPUs (Intel Xeon Platinum 8259CL).", "Our DFT code, HSE06 single point (16 atoms, 32 k-points): 27 s on 16 vCPUs (Intel Xeon).", "Our DFT code, r²SCAN single point with band energies (16 atoms, 108 k-points, bands at 4 k-points): 22 s on 4 vCPUs (Intel Xeon Platinum 8259CL).", "Our DFT code, r²SCAN DFPT Γ-point phonons, permittivity and Born charges with their ground state (16 atoms, 63 k-points, 63-point k-mesh for the density and further k-points of its own for the field's response): 81 s on 4 vCPUs (Intel Xeon 6975P-C).", "pydefect, finite-size charge corrections, 79 runs: 1 to 4 s each on 4 vCPUs, summing to 2.9 min.", "Its runs, timed or not, include those on the perfect crystal, and the semilocal search for the defect's structures."]}}